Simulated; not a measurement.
{"formula": "LiYO2", "space_group": "P2_1/c", "property": "Bader charges", "method": {"name": "r²SCAN, with Bader's analysis of the density", "program": "our DFT code", "known_error": "In our tests on over 100 crystals, our DFT code's and VASP's mean charges of an element differed by 0.01 e in the median, and by about 0.3 e at most, in perchlorates, where our DFT code's match a calculation with all the electrons."}, "notes": ["A Bader charge is not an oxidation state: in a salt it's usually smaller, and in an alloy it also counts how the atoms share the space.", "Our own script averages the atoms' charges, and gives any maximum of the density on a bond between two like atoms of a non-metal or metalloid to those atoms.", "The remaining notes are on the crystal's structure and ground state.", "A real form can lie above another if it is made at high pressure or temperature. DFT can also misrank two forms, as r²SCAN puts rutile above anatase, and hcp Co above bcc.", "The gap in r²SCAN is typically 20 to 30% too narrow, by our tests."], "caution": "The crystal's structure or ground state is in some doubt; see the notes after the results.", "structure": {"cell": {"a": 6.2, "b": 6.099, "c": 6.31, "beta": 119.65}, "sites": [["Li", "4e", 0.203, 0.1596, 0.4259], ["Y", "4e", 0.2693, 0.6321, 0.5254], ["O", "4e", 0.0487, 0.6063, 0.7371], ["O", "4e", 0.4839, 0.1772, 0.1458]], "relaxed_in": "r²SCAN", "starting_structure": "a calculated one from the Materials Project"}, "values": {"mean_charges_e": {"Li": 0.89, "Y": 2.19, "O": -1.54}, "mean_basin_volumes_Å3": {"Li": 3.4, "Y": 12.6, "O": 17.9}}, "ground_state": {"method": "r²SCAN", "program": "our DFT code", "energy_above_hull_meV_per_atom": 15, "magnetic_order": "none"}, "notes_on_the_results": {"notes": ["The remaining notes are on the crystal's structure and ground state.", "The crystal lies 15 meV per atom above another structure of this formula, one built by analogy with a form of LiDyO₂, in space group Pnma."]}, "run_times": {"this_property": ["Our DFT code, r²SCAN single point with Bader charges (16 atoms, 180 k-points): 8 s on 16 vCPUs (AMD EPYC)."]}}